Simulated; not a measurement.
{"formula": "Rb3Ag3MgCl8", "space_group": "R-3m", "property": "refractive index and optical absorption", "method": {"name": "r²SCAN+rVV10 by independent particles, moved to HSE06's gap, without excitons, local fields, phonons or spin–orbit coupling", "program": "dft", "known_error": "In our tests on 54 crystals with direct gaps over 1.2 eV, it missed the refractive index measured below the gap by 3% on average, while Abbe numbers were about a quarter too high, and absorption near the edge was often only half the measured."}, "notes": ["The onsets rest on HSE06's gap, which is too narrow in such halides, and leave out excitons, which lower a real edge and so take back part of that error. In our tests on five, that gap lay from 1.5 eV under the measured edge of absorption to 0.3 above it.", "The remaining notes are on the crystal's structure and ground state.", "r²SCAN+rVV10 puts Cu's and Ag's filled d levels too high, so such a compound's gap is typically 1 to 2 eV too narrow, and can close."], "caution": "Some of these results are doubtful; see the notes after them.", "structure": {"cell": {"a": 8.043, "c": 22.073}, "sites": [["Rb", "9d", 0.5, 0, 0.5], ["Ag", "9e", 0.5, 0, 0], ["Mg", "3a", 0, 0, 0], ["Cl", "6c", 0, 0, 0.2671], ["Cl", "18h", 0.1524, 0.8476, 0.0635]], "relaxed_in": "r²SCAN+rVV10", "starting_structure": "a calculated one from the Alexandria database"}, "values": {"refractive_index_at_long_wavelengths": 1.71, "electronic_permittivity": 2.92, "refractive_index_at_589_nm": 1.73, "refractive_index_at_589_nm_by_polarisation": {"across c": 1.74, "along c": 1.72}, "birefringence_at_long_wavelengths": 0.012, "birefringence_at_589_nm": 0.014, "abbe_number": 43, "onset_of_direct_absorption_at_1_per_μm_eV": 5.17, "onset_above_band_gap_eV": 0.86, "onset_of_direct_absorption_at_10_per_μm_eV": 6.2, "direct_absorption_at_589_nm_per_μm": 0, "efficiency_of_an_ideal_solar_cell_0.5_μm_thick_by_direct_absorption_percent": 0.0}, "ground_state": {"method": "r²SCAN+rVV10", "program": "dft", "energy_above_hull_meV_per_atom": 69, "magnetic_order": "none"}, "notes_on_the_results": {"notes": ["Every transition is moved up by 1.06 eV, which makes the least direct gap 4.41 eV, as in HSE06. The band gap in HSE06 is 4.32 eV, and without phonons nothing is absorbed between the two.", "The transition across r²SCAN+rVV10's least direct gap, at Γ, is forbidden or nearly so: its Kane energy 2|p|²/m is under 0.01 eV. The first transition at that point whose mean Kane energy is 1 eV or more lies 1.54 eV higher.", "Direct absorption that is under 1 per μm, but can still matter in a thick piece, begins at the least direct gap of 4.41 eV.", "Some polarisation reaches 1 per μm at 5.04 eV, and at 5.34 eV all of them do, a spread of 0.30 eV. By axis, it is first reached at 5.04 eV across c and 5.34 eV along c.", "Up to 11 eV, the mean ε₂, smoothed by 0.1 eV, has peaks of 3.6 at 8.5 eV and 3.9 at 10.4 eV.", "Spin–orbit coupling, which is left out, narrows the band gap by 0.05 eV, and may move the onsets by as much.", "The remaining notes are on the crystal's structure and ground state.", "The crystal's relaxation began in space group C2/m with 15 atoms in the primitive cell, and ended within 0.03 Å of the higher symmetry of space group R-3m."]}, "run_times": {"this_property": ["HSE06 single point with band energies (15 atoms, 16 k-points, bands at 4 k-points): 42 s on 16 vCPUs (Intel Xeon).", "r²SCAN+rVV10 single point with independent-particle optics, 2 runs (15 atoms, 48 k-points): 72 s (1 k-point for the optics, 32 empty bands) and 25 min (74 empty bands, k·p interpolation between the k-points) on 4 vCPUs (Intel Xeon).", "Together these used 2.0 vCPU-hours."]}}